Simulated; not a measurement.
{"formula": "SrY5Zn6", "space_group": "Cmmm", "property": "relaxed structure and formation energy", "method": {"name": "r²SCAN", "program": "dft", "known_error": "On alloys and other crystals with few anions or none in our tests, it missed measured formation enthalpies by 0.05 eV per atom and volumes by 1.5% on average. Its competing phases and elements may have used any of our builds. Put on one zero, their energies agreed within 0.13 meV per atom in nine of ten, but about one magnetic run in fifty ended in another state."}, "notes": ["A learned potential took the relaxation's first steps, and DFT finished it. No distortion of lower symmetry was looked for, except any that an order of spins or orbitals brings, so the crystal may be unstable against one.", "The hull is built from a list of measured and predicted phases of these elements, in the same method. Most of those were relaxed by a learned potential and then loosely by DFT, which in a few left the potential's cell as it was.", "In our tests the cohesive energies of 22 transition metals missed by 0.4 eV per atom on average, and a compound carries its elements' errors in proportion.", "The states at the Fermi level are averaged over about 0.1 eV.", "A label such as Y1 counts that element's sites, in the structure's order.", "The formation energy is relative to fcc Sr (ferromagnetic in r²SCAN, unlike the real metal; the moments lower that metal by about 8 meV per Sr atom), hcp Y (ferromagnetic in r²SCAN, unlike the real metal; the moments lower that metal by about 40 meV per Y atom) and hcp Zn.", "Our list of phases has no other structure of this formula, so none was compared."], "values": {"formation_energy_eV_per_atom": -0.326, "energy_above_hull_meV_per_atom": 44, "cohesive_energy_eV_per_atom": 2.93, "band_gap_eV": 0.0, "states_at_fermi_level_per_eV_per_atom": 0.73, "unenhanced_sommerfeld_coefficient_mJ_per_K2_per_mol_of_atoms": 1.71, "density_g_per_cm3": 5.44, "volume_Å3_per_atom": 23.5, "magnetic_order": "none", "dimensions_of_bonding": 3, "is_polar": false, "nearest_neighbours_Å": {"Y–Zn": 3.01, "Sr–Zn": 3.21}, "neighbours": {"Sr": "8 Zn (4 at 3.21 and 4 at 3.26 Å) and 6 Y (2 at 3.60 and 4 at 3.62 Å)", "Y1": "8 Zn (4 at 3.04 and 4 at 3.17 Å), 4 Y at 3.58 Å and 2 Sr at 3.60 Å", "Y2": "8 Zn (2 at 3.09, 4 at 3.17 and 2 at 3.22 Å), 4 Y (2 at 3.60 and 2 at 3.61 Å) and 2 Sr at 3.62 Å", "Y3": "8 Zn (2 at 3.01, 2 at 3.04 and 4 at 3.08 Å) and 6 Y (2 at 3.58, 2 at 3.60 and 2 at 3.68 Å)", "Zn1": "6 Y (2 at 3.01, 2 at 3.04 and 2 at 3.22 Å), 2 Sr at 3.21 Å and 1 Zn at 3.30 Å", "Zn2": "7 Y at 3.04 to 3.17 Å and 1 Sr at 3.26 Å"}, "lowest_mixture_of_other_formulas": [{"formula": "YZn", "space_group": "Pm-3m", "share_of_atoms": 0.667, "formation_energy_eV_per_atom": -0.385, "structure_is_from": "the Materials Project"}, {"formula": "YZn2", "space_group": "Imma", "share_of_atoms": 0.25, "formation_energy_eV_per_atom": -0.453, "structure_is_by_analogy": true}, {"formula": "Sr", "share_of_atoms": 0.083}], "energy_above_that_mixture_meV_per_atom": 44}, "structure": {"cell": {"a": 5.102, "b": 15.366, "c": 7.195}, "sites": [["Sr", "2a", 0, 0, 0], ["Y", "2d", 0, 0, 0.5], ["Y", "4i", 0, 0.3329, 0], ["Y", "4j", 0, 0.3362, 0.5], ["Zn", "4l", 0, 0.5, 0.2705], ["Zn", "8n", 0, 0.1734, 0.2607]], "relaxed_in": "r²SCAN", "before_relaxation": {"source": "a guess, made by putting other elements into a known structure and scaling its cell", "space_group": "Cmmm", "cell": {"a": 5.12, "b": 15.357, "c": 7.279}, "sites": [["Sr", "2a", 0, 0, 0], ["Y", "2d", 0, 0, 0.5], ["Y", "4i", 0, 0.3349, 0], ["Y", "4j", 0, 0.333, 0.5], ["Zn", "4l", 0, 0.5, 0.2564], ["Zn", "8n", 0, 0.1693, 0.2509]]}}, "notes_on_the_results": {"notes": ["No lower state came from starting with parallel or opposed spins."]}, "run_times": {"relaxation_and_ground_state": ["The learned potential PET-MAD, first guess at the structure, which DFT may not use (12 atoms): 12 s on 4 vCPUs (AMD EPYC).", "r²SCAN single point, 2 runs (12 atoms): 11 s (144 k-points, light settings) and 23 s (48 k-points, spin-polarised) on 4 vCPUs (AMD EPYC).", "r²SCAN single point, 9 runs (12 atoms): from 9 s (320 k-points) to 13 s (144 k-points, spin-polarised, light settings) on 16 vCPUs (AMD EPYC), summing to 94 s.", "r²SCAN relaxation (12 atoms, 144 k-points, 4 steps): 10 s on 16 vCPUs (AMD EPYC).", "r²SCAN single point with band energies (12 atoms, 160 k-points, bands at 152 k-points): 21 s on 16 vCPUs (AMD EPYC).", "Together these used 36 vCPU-minutes."]}}